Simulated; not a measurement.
{"material": "amorphous Si₀.₉Tm₀.₁O₁.₉₅ on 4H-SiC", "family": "amorphous insulators on GaN and silicon carbide", "design": {"channel": "4H-SiC", "host": "Si", "guest": "Tm", "share": 0.1, "nitrogen": 0}, "what": "one periodic stack of amorphous Si₀.₉Tm₀.₁O₁.₉₅ and 4H-SiC(0001), with two interfaces", "formula": "Tm4C120H24O82Si152", "method": "Quenched from the melt with the learned potential PET-MAD, and partly relaxed in r²SCAN (our DFT code) with the channel's inner planes held. The barriers use this stack's line-up, HSE06 edges for the channel, and dielectric-dependent PBE0 edges for the vibrating glass. The channel is two mirrored halves, whose backs are capped with hydrogen and face each other across a gap.", "check_against_measurements": {"summary": "Barriers for holes were compared with 18 photoemission values from three groups, mostly of simple oxides on GaN. A change of insulator within one group's values was 0.63 eV off, against 1.03 eV for predicting no change, but among the metal oxides alone it was hardly better than predicting no change. Barriers for electrons failed the same check (1.6 eV off, no better than no change), and oxynitrides, the interface's own dipole and the other properties are unchecked.", "properties": {"barrier for holes": {"bar": "missed, with an error in a change of 0.63 eV, where 0.5 was allowed and predicting no change gives 1.03", "least_change_taken_as_resolved": "0.65 eV"}}, "failed": {"barrier for electrons": "an error in a change of 1.63 eV, against a bar of 0.50 and 1.60 for predicting no change"}}, "known_limit": "Against 12 measured cases on GaN and SiC, ten of this method's conduction edges were within about 0.8 eV, as often high as low. MgO's was about 3 eV too low, and that of an oxide of Al and Ti 1.5 eV too high. So a change in the barrier for electrons between insulators was no better than predicting none. Where our DFT code holds a lanthanide's 4f shell in the core, it uses pslibrary's PAW files with an added f projector. That projector was set by agreement with VASP, so a repeat in VASP isn't wholly independent.", "caveats": ["The learned potential treated Tm as Lu. DFT has Tm with its 4f shell in the core, so the edges leave out any 4f levels.", "By our own rule, a cell is partly crystallised if its cations' strongest Bragg peak is over half a perfect crystal's. Glassy ones have 0.15 to 0.4 of it, and some lie between.", "The hybrid's gaps of these glasses can miss those of real films by about 2 eV either way. Silica's is 9.9 eV against a measured 8.9 (Afanas'ev and Stesmans, 2000), and MgO's barriers on GaN are 2.3 eV for holes and 0.1 for electrons, against a measured 1.2 and 2.8 (Supardan and colleagues, 2019)."], "against_photoemission": "This very pair wasn't compared. In the check's SiO₂ on 4H-SiC, the insulator's conduction edge over the channel's valence edge is 0.13 eV above one group's measured value, and the barrier for holes is 0.88 eV above one group's measured value. This design may miss by another amount.", "quench_ps": 13.8, "partly_crystallised": false, "strongest_bragg_peak_of_the_cations": 0.257, "barriers_ev": {"electrons": 1.942, "holes": 3.849}, "r2scan_gap_at_one_k_point_ev": 2.473, "largest_force_left_ev_angstrom": 0.102, "structure_from_learned_potential": {"lattice_angstrom": [[9.228, 5.328, 0.0], [-9.228, 5.328, 0.0], [0.0, 0.0, 46.073]], "sites_fractional": [["Si", 0.9985, 0.5031, 0.5939], ["Si", 0.1638, 0.8388, 0.5951], ["Si", 0.9995, 0.0052, 0.5933], ["Si", 0.1646, 0.3413, 0.5953], ["Si", 0.3316, 0.6682, 0.5945], ["Si", 0.333, 0.1694, 0.5933], ["Si", 0.4974, 0.4976, 0.5945], ["Si", 0.6672, 0.8353, 0.5962], ["Si", 0.4967, 0.9989, 0.5955], ["Si", 0.6695, 0.3342, 0.5973], ["Si", 0.8296, 0.6655, 0.5955], ["Si", 0.8319, 0.169, 0.5954], ["C", 0.1662, 0.6724, 0.5816], ["C", 0.332, 0.0011, 0.5809], ["C", 0.1664, 0.1731, 0.5811], ["C", 0.3325, 0.502, 0.5809], ["C", 0.4994, 0.8341, 0.5819], ["C", 0.5019, 0.3333, 0.5816], ["C", 0.6642, 0.6669, 0.5819], ["C", 0.8327, 0.0025, 0.5814], ["C", 0.664, 0.1658, 0.5821], ["C", 0.8312, 0.5014, 0.5811], ["C", 0.9966, 0.8351, 0.5814], ["C", 0.9979, 0.3351, 0.5808], ["Si", 0.1666, 0.6681, 0.5403], ["Si", 0.3334, 0.9999, 0.5401], ["Si", 0.1665, 0.1683, 0.54], ["Si", 0.3331, 0.5002, 0.5401], ["Si", 0.5001, 0.8335, 0.5406], ["Si", 0.501, 0.3333, 0.5404], ["Si", 0.6662, 0.6667, 0.5406], ["Si", 0.8331, 0.0005, 0.5403], ["Si", 0.6661, 0.1666, 0.5408], ["Si", 0.8324, 0.4999, 0.5404], ["Si", 0.9991, 0.8331, 0.5402], ["Si", 0.9995, 0.3332, 0.5402], ["C", 0.1667, 0.5, 0.5266], ["C", 0.3333, 0.8333, 0.5266], ["C", 0.1667, 1.0, 0.5266], ["C", 0.3333, 0.3333, 0.5266], ["C", 0.5, 0.6667, 0.5266], ["C", 0.5, 0.1667, 0.5266], ["C", 0.6667, 0.5, 0.5266], ["C", 0.8333, 0.8333, 0.5266], ["C", 0.6667, 1.0, 0.5266], ["C", 0.8333, 0.3333, 0.5266], ["C", 0.0, 0.6667, 0.5266], ["C", 0.0, 0.1667, 0.5266], ["Si", 0.1667, 0.5, 0.4855], ["Si", 0.3333, 0.8333, 0.4855], ["Si", 0.1667, 1.0, 0.4855], ["Si", 0.3333, 0.3333, 0.4855], ["Si", 0.5, 0.6667, 0.4855], ["Si", 0.5, 0.1667, 0.4855], ["Si", 0.6667, 0.5, 0.4855], ["Si", 0.8333, 0.8333, 0.4855], ["Si", 0.6667, 1.0, 0.4855], ["Si", 0.8333, 0.3333, 0.4855], ["Si", 0.0, 0.6667, 0.4855], ["Si", 0.0, 0.1667, 0.4855], ["C", 0.1667, 0.6667, 0.4718], ["C", 0.3333, 0.0, 0.4718], ["C", 0.1667, 0.1667, 0.4718], ["C", 0.3333, 0.5, 0.4718], ["C", 0.5, 0.8333, 0.4718], ["C", 0.5, 0.3333, 0.4718], ["C", 0.6667, 0.6667, 0.4718], ["C", 0.8333, 0.0, 0.4718], ["C", 0.6667, 0.1667, 0.4718], ["C", 0.8333, 0.5, 0.4718], ["C", 0.0, 0.8333, 0.4718], ["C", 0.0, 0.3333, 0.4718], ["Si", 0.1667, 0.6667, 0.4308], ["Si", 0.3333, 0.0, 0.4308], ["Si", 0.1667, 0.1667, 0.4308], ["Si", 0.3333, 0.5, 0.4308], ["Si", 0.5, 0.8333, 0.4308], ["Si", 0.5, 0.3333, 0.4308], ["Si", 0.6667, 0.6667, 0.4308], ["Si", 0.8333, 0.0, 0.4308], ["Si", 0.6667, 0.1667, 0.4308], ["Si", 0.8333, 0.5, 0.4308], ["Si", 0.0, 0.8333, 0.4308], ["Si", 0.0, 0.3333, 0.4308], ["C", 1.0, 0.5, 0.4173], ["C", 0.1667, 0.8333, 0.4173], ["C", 0.0, 0.0, 0.4173], ["C", 0.1667, 0.3333, 0.4173], ["C", 0.3333, 0.6667, 0.4173], ["C", 0.3333, 0.1667, 0.4173], ["C", 0.5, 0.5, 0.4173], ["C", 0.6667, 0.8333, 0.4173], ["C", 0.5, 1.0, 0.4173], ["C", 0.6667, 0.3333, 0.4173], ["C", 0.8333, 0.6667, 0.4173], ["C", 0.8333, 0.1667, 0.4173], ["Si", 1.0, 0.5, 0.3762], ["Si", 0.1667, 0.8333, 0.3762], ["Si", 0.0, 0.0, 0.3762], ["Si", 0.1667, 0.3333, 0.3762], ["Si", 0.3333, 0.6667, 0.3762], ["Si", 0.3333, 0.1667, 0.3762], ["Si", 0.5, 0.5, 0.3762], ["Si", 0.6667, 0.8333, 0.3762], ["Si", 0.5, 1.0, 0.3762], ["Si", 0.6667, 0.3333, 0.3762], ["Si", 0.8333, 0.6667, 0.3762], ["Si", 0.8333, 0.1667, 0.3762], ["C", 0.1667, 0.6667, 0.3625], ["C", 0.3333, 0.0, 0.3625], ["C", 0.1667, 0.1667, 0.3625], ["C", 0.3333, 0.5, 0.3625], ["C", 0.5, 0.8333, 0.3625], ["C", 0.5, 0.3333, 0.3625], ["C", 0.6667, 0.6667, 0.3625], ["C", 0.8333, 0.0, 0.3625], ["C", 0.6667, 0.1667, 0.3625], ["C", 0.8333, 0.5, 0.3625], ["C", 0.0, 0.8333, 0.3625], ["C", 0.0, 0.3333, 0.3625], ["H", 0.1667, 0.6667, 0.3393], ["H", 0.3333, 0.0, 0.3393], ["H", 0.1667, 0.1667, 0.3393], ["H", 0.3333, 0.5, 0.3393], ["H", 0.5, 0.8333, 0.3393], ["H", 0.5, 0.3333, 0.3393], ["H", 0.6667, 0.6667, 0.3393], ["H", 0.8333, 0.0, 0.3393], ["H", 0.6667, 0.1667, 0.3393], ["H", 0.8333, 0.5, 0.3393], ["H", 0.0, 0.8333, 0.3393], ["H", 0.0, 0.3333, 0.3393], ["Si", 0.0048, 0.5084, 0.9999], ["Si", 0.1689, 0.838, 0.0026], ["Si", 0.0012, 0.0068, 0.9989], ["Si", 0.1656, 0.3345, 0.9992], ["Si", 0.336, 0.6697, 0.001], ["Si", 0.3411, 0.1688, 0.9995], ["Si", 0.501, 0.5044, 0.0001], ["Si", 0.6665, 0.8347, 0.0002], ["Si", 0.4982, 0.9987, 0.0013], ["Si", 0.6728, 0.3419, 0.9999], ["Si", 0.8391, 0.6716, 0.9997], ["Si", 0.8336, 0.1702, 0.0004], ["C", 0.1705, 0.6707, 0.0145], ["C", 0.3349, 0.0029, 0.0149], ["C", 0.1712, 0.1698, 0.0124], ["C", 0.332, 0.4999, 0.0136], ["C", 0.5021, 0.8352, 0.0147], ["C", 0.5034, 0.3383, 0.013], ["C", 0.6707, 0.6692, 0.0132], ["C", 0.8335, 0.0024, 0.0133], ["C", 0.6668, 0.1699, 0.0129], ["C", 0.8382, 0.5059, 0.014], ["C", 0.0009, 0.8399, 0.0137], ["C", 0.0011, 0.3383, 0.0132], ["Si", 0.1674, 0.6669, 0.0551], ["Si", 0.3334, 0.0006, 0.0553], ["Si", 0.1677, 0.1671, 0.0541], ["Si", 0.3326, 0.4993, 0.0546], ["Si", 0.5004, 0.8336, 0.0551], ["Si", 0.5005, 0.3344, 0.0544], ["Si", 0.6677, 0.667, 0.0545], ["Si", 0.8332, 0.0, 0.0545], ["Si", 0.6669, 0.1674, 0.0544], ["Si", 0.8341, 0.501, 0.0548], ["Si", 0.9996, 0.8349, 0.0547], ["Si", 0.0004, 0.3346, 0.0545], ["C", 0.1667, 0.5, 0.0682], ["C", 0.3333, 0.8333, 0.0682], ["C", 0.1667, 1.0, 0.0682], ["C", 0.3333, 0.3333, 0.0682], ["C", 0.5, 0.6667, 0.0682], ["C", 0.5, 0.1667, 0.0682], ["C", 0.6667, 0.5, 0.0682], ["C", 0.8333, 0.8333, 0.0682], ["C", 0.6667, 1.0, 0.0682], ["C", 0.8333, 0.3333, 0.0682], ["C", 0.0, 0.6667, 0.0682], ["C", 0.0, 0.1667, 0.0682], ["Si", 0.1667, 0.5, 0.1093], ["Si", 0.3333, 0.8333, 0.1093], ["Si", 0.1667, 1.0, 0.1093], ["Si", 0.3333, 0.3333, 0.1093], ["Si", 0.5, 0.6667, 0.1093], ["Si", 0.5, 0.1667, 0.1093], ["Si", 0.6667, 0.5, 0.1093], ["Si", 0.8333, 0.8333, 0.1093], ["Si", 0.6667, 1.0, 0.1093], ["Si", 0.8333, 0.3333, 0.1093], ["Si", 0.0, 0.6667, 0.1093], ["Si", 0.0, 0.1667, 0.1093], ["C", 0.1667, 0.6667, 0.123], ["C", 0.3333, 0.0, 0.123], ["C", 0.1667, 0.1667, 0.123], ["C", 0.3333, 0.5, 0.123], ["C", 0.5, 0.8333, 0.123], ["C", 0.5, 0.3333, 0.123], ["C", 0.6667, 0.6667, 0.123], ["C", 0.8333, 0.0, 0.123], ["C", 0.6667, 0.1667, 0.123], ["C", 0.8333, 0.5, 0.123], ["C", 0.0, 0.8333, 0.123], ["C", 0.0, 0.3333, 0.123], ["Si", 0.1667, 0.6667, 0.164], ["Si", 0.3333, 0.0, 0.164], ["Si", 0.1667, 0.1667, 0.164], ["Si", 0.3333, 0.5, 0.164], ["Si", 0.5, 0.8333, 0.164], ["Si", 0.5, 0.3333, 0.164], ["Si", 0.6667, 0.6667, 0.164], ["Si", 0.8333, 0.0, 0.164], ["Si", 0.6667, 0.1667, 0.164], ["Si", 0.8333, 0.5, 0.164], ["Si", 0.0, 0.8333, 0.164], ["Si", 0.0, 0.3333, 0.164], ["C", 1.0, 0.5, 0.1775], ["C", 0.1667, 0.8333, 0.1775], ["C", 0.0, 0.0, 0.1775], ["C", 0.1667, 0.3333, 0.1775], ["C", 0.3333, 0.6667, 0.1775], ["C", 0.3333, 0.1667, 0.1775], ["C", 0.5, 0.5, 0.1775], ["C", 0.6667, 0.8333, 0.1775], ["C", 0.5, 1.0, 0.1775], ["C", 0.6667, 0.3333, 0.1775], ["C", 0.8333, 0.6667, 0.1775], ["C", 0.8333, 0.1667, 0.1775], ["Si", 1.0, 0.5, 0.2186], ["Si", 0.1667, 0.8333, 0.2186], ["Si", 0.0, 0.0, 0.2186], ["Si", 0.1667, 0.3333, 0.2186], ["Si", 0.3333, 0.6667, 0.2186], ["Si", 0.3333, 0.1667, 0.2186], ["Si", 0.5, 0.5, 0.2186], ["Si", 0.6667, 0.8333, 0.2186], ["Si", 0.5, 1.0, 0.2186], ["Si", 0.6667, 0.3333, 0.2186], ["Si", 0.8333, 0.6667, 0.2186], ["Si", 0.8333, 0.1667, 0.2186], ["C", 0.1667, 0.6667, 0.2323], ["C", 0.3333, 0.0, 0.2323], ["C", 0.1667, 0.1667, 0.2323], ["C", 0.3333, 0.5, 0.2323], ["C", 0.5, 0.8333, 0.2323], ["C", 0.5, 0.3333, 0.2323], ["C", 0.6667, 0.6667, 0.2323], ["C", 0.8333, 0.0, 0.2323], ["C", 0.6667, 0.1667, 0.2323], ["C", 0.8333, 0.5, 0.2323], ["C", 0.0, 0.8333, 0.2323], ["C", 0.0, 0.3333, 0.2323], ["H", 0.1667, 0.6667, 0.2555], ["H", 0.3333, 0.0, 0.2555], ["H", 0.1667, 0.1667, 0.2555], ["H", 0.3333, 0.5, 0.2555], ["H", 0.5, 0.8333, 0.2555], ["H", 0.5, 0.3333, 0.2555], ["H", 0.6667, 0.6667, 0.2555], ["H", 0.8333, 0.0, 0.2555], ["H", 0.6667, 0.1667, 0.2555], ["H", 0.8333, 0.5, 0.2555], ["H", 0.0, 0.8333, 0.2555], ["H", 0.0, 0.3333, 0.2555], ["O", 0.8366, 0.698, 0.7341], ["Si", 0.8012, 0.6775, 0.6649], ["O", 0.4772, 0.9863, 0.9663], ["O", 0.0599, 0.7239, 0.9167], ["O", 0.1023, 0.1756, 0.727], ["O", 0.2117, 0.5092, 0.9013], ["O", 0.1502, 0.5594, 0.8364], ["O", 0.0044, 0.503, 0.6287], ["O", 0.9648, 0.2347, 0.682], ["O", 0.3001, 0.9765, 0.9233], ["O", 0.5348, 0.9233, 0.7361], ["O", 0.4906, 0.6711, 0.9173], ["O", 0.3804, 0.8383, 0.8276], ["Si", 0.2289, 0.1144, 0.8647], ["O", 0.6711, 0.6689, 0.7827], ["Si", 0.9779, 0.1726, 0.8806], ["O", 0.8388, 0.9145, 0.7612], ["O", 0.6812, 0.8471, 0.6309], ["Si", 0.2104, 0.1448, 0.7468], ["O", 0.0851, 0.6949, 0.7156], ["O", 0.1373, 0.3134, 0.9636], ["Tm", 0.0221, 0.5184, 0.889], ["O", 0.1487, 0.9455, 0.8755], ["O", 0.6869, 0.3344, 0.6321], ["Si", 0.2337, 0.5151, 0.651], ["Si", 0.7009, 0.9902, 0.845], ["Si", 0.4776, 0.4771, 0.6641], ["O", 0.6183, 0.3828, 0.8634], ["O", 0.8266, 0.6596, 0.6309], ["O", 0.5857, 0.4111, 0.9177], ["O", 0.8827, 0.8403, 0.6757], ["Si", 0.7539, 0.4946, 0.844], ["Si", 0.4097, 0.8277, 0.8608], ["O", 0.711, 0.118, 0.8244], ["Si", 0.9682, 0.1905, 0.715], ["O", 0.6942, 0.1958, 0.7169], ["O", 0.8108, 0.0307, 0.7142], ["Tm", 0.8311, 0.9971, 0.6602], ["O", 0.8448, 0.4657, 0.7355], ["Si", 0.1656, 0.0167, 0.6429], ["O", 0.3684, 0.1613, 0.9645], ["Si", 0.1991, 0.2214, 0.8061], ["O", 0.8418, 0.0382, 0.8654], ["Si", 0.1969, 0.8677, 0.8995], ["O", 0.0276, 0.1125, 0.7996], ["O", 0.334, 0.1521, 0.7258], ["O", 0.3548, 0.6704, 0.9657], ["Si", 0.3747, 0.5702, 0.8922], ["O", 0.9062, 0.5649, 0.8592], ["Si", 0.8046, 0.3029, 0.742], ["O", 0.742, 0.3899, 0.8168], ["Si", 0.9899, 0.1743, 0.95], ["O", 0.6333, 0.5999, 0.675], ["O", 0.9957, 0.0322, 0.9632], ["Si", 0.9086, 0.6153, 0.7173], ["O", 0.8699, 0.6793, 0.9638], ["O", 0.4198, 0.6766, 0.8632], ["O", 0.7092, 0.617, 0.8357], ["O", 0.9204, 0.8401, 0.808], ["Si", 0.4309, 0.0761, 0.9444], ["O", 0.726, 0.2388, 0.7725], ["O", 0.968, 0.1785, 0.9155], ["O", 0.0202, 0.0189, 0.6302], ["Si", 0.3543, 0.162, 0.6906], ["Si", 0.4565, 0.9644, 0.6653], ["O", 0.5728, 0.9542, 0.8686], ["Si", 0.2122, 0.6844, 0.6974], ["O", 0.2788, 0.7956, 0.8832], ["O", 0.4985, 0.5282, 0.965], ["O", 0.8362, 0.1716, 0.6309], ["O", 0.3191, 0.6556, 0.63], ["Si", 0.0703, 0.3913, 0.8313], ["O", 0.5742, 0.1709, 0.9254], ["O", 0.8495, 0.1724, 0.965], ["Tm", 0.3554, 0.6423, 0.815], ["O", 0.3754, 0.1952, 0.8834], ["Si", 0.497, 0.6709, 0.9517], ["O", 0.8411, 0.4083, 0.916], ["O", 0.3104, 0.1525, 0.6287], ["O", 0.9508, 0.2925, 0.7391], ["O", 0.6422, 0.8133, 0.9648], ["Tm", 0.8638, 0.3582, 0.6575], ["Si", 0.5017, 0.3645, 0.8869], ["O", 0.4045, 0.6929, 0.7728], ["O", 0.4851, 0.4748, 0.6293], ["O", 0.3533, 0.5145, 0.6726], ["Si", 0.7325, 0.7455, 0.7509], ["O", 0.1669, 0.3667, 0.6312], ["Si", 0.6551, 0.0275, 0.7134], ["O", 0.2569, 0.1486, 0.8299], ["O", 0.9507, 0.331, 0.8063], ["O", 0.4586, 0.1014, 0.6806], ["O", 0.1349, 0.5419, 0.6759], ["O", 0.1242, 0.1748, 0.8737], ["Si", 0.9761, 0.961, 0.7823], ["O", 0.1921, 0.0546, 0.677], ["O", 0.3203, 0.6688, 0.7196], ["O", 0.0172, 0.5432, 0.9645], ["Si", 0.4585, 0.7459, 0.741], ["O", 0.6891, 0.3615, 0.9653], ["O", 0.114, 0.9868, 0.7627], ["Si", 0.6851, 0.3444, 0.9299], ["O", 0.1581, 0.8685, 0.6309], ["O", 0.4317, 0.3277, 0.681], ["Si", 0.7456, 0.7454, 0.8136], ["O", 0.4195, 0.4539, 0.8816], ["O", 0.8565, 0.5753, 0.6833], ["Si", 0.0194, 0.6886, 0.9518], ["O", 0.207, 0.3677, 0.82], ["O", 0.1549, 0.8272, 0.9674], ["O", 0.6796, 0.8475, 0.826], ["O", 0.5936, 0.7187, 0.7321], ["O", 0.3125, 0.8255, 0.6776], ["O", 0.281, 0.256, 0.7748], ["Si", 0.777, 0.2677, 0.806], ["O", 0.9932, 0.316, 0.8632], ["O", 0.4797, 0.9833, 0.6311], ["O", 0.6054, 0.9741, 0.6797]]}, "structure_after_r2scan": {"lattice_angstrom": [[9.228, 5.328, 0.0], [-9.228, 5.328, 0.0], [0.0, 0.0, 46.073]], "sites_fractional": [["Si", 0.998, 0.5001, 0.5938], ["Si", 0.1636, 0.8356, 0.5947], ["Si", 0.9995, 0.0021, 0.593], ["Si", 0.1645, 0.3381, 0.5948], ["Si", 0.3312, 0.6649, 0.5943], ["Si", 0.3324, 0.1666, 0.5932], ["Si", 0.4971, 0.4947, 0.5943], ["Si", 0.6664, 0.8319, 0.5958], ["Si", 0.4961, 0.9958, 0.5952], ["Si", 0.6691, 0.3314, 0.5968], ["Si", 0.8292, 0.6626, 0.5952], ["Si", 0.8315, 0.1657, 0.595], ["C", 0.166, 0.6695, 0.5816], ["C", 0.3321, 0.9989, 0.5809], ["C", 0.166, 0.1704, 0.5809], ["C", 0.3328, 0.4996, 0.5808], ["C", 0.4988, 0.8315, 0.5819], ["C", 0.5012, 0.3308, 0.5815], ["C", 0.6637, 0.664, 0.5818], ["C", 0.8326, 0.9998, 0.5813], ["C", 0.6634, 0.1629, 0.582], ["C", 0.8313, 0.4992, 0.581], ["C", 0.9961, 0.8322, 0.5813], ["C", 0.9976, 0.3325, 0.5807], ["Si", 0.1666, 0.6677, 0.5403], ["Si", 0.3335, 0.9995, 0.5401], ["Si", 0.1664, 0.168, 0.54], ["Si", 0.3332, 0.4998, 0.5401], ["Si", 0.4999, 0.8329, 0.5406], ["Si", 0.5009, 0.3327, 0.5404], ["Si", 0.666, 0.6661, 0.5406], ["Si", 0.8332, 0.0, 0.5402], ["Si", 0.6659, 0.166, 0.5407], ["Si", 0.8324, 0.4995, 0.5404], ["Si", 0.9989, 0.8325, 0.5402], ["Si", 0.9994, 0.3327, 0.5401], ["C", 0.1667, 0.5, 0.5266], ["C", 0.3333, 0.8333, 0.5266], ["C", 0.1667, 1.0, 0.5266], ["C", 0.3333, 0.3333, 0.5266], ["C", 0.5, 0.6667, 0.5266], ["C", 0.5, 0.1667, 0.5266], ["C", 0.6667, 0.5, 0.5266], ["C", 0.8333, 0.8333, 0.5266], ["C", 0.6667, 1.0, 0.5266], ["C", 0.8333, 0.3333, 0.5266], ["C", 0.0, 0.6667, 0.5266], ["C", 0.0, 0.1667, 0.5266], ["Si", 0.1667, 0.5, 0.4855], ["Si", 0.3333, 0.8333, 0.4855], ["Si", 0.1667, 1.0, 0.4855], ["Si", 0.3333, 0.3333, 0.4855], ["Si", 0.5, 0.6667, 0.4855], ["Si", 0.5, 0.1667, 0.4855], ["Si", 0.6667, 0.5, 0.4855], ["Si", 0.8333, 0.8333, 0.4855], ["Si", 0.6667, 1.0, 0.4855], ["Si", 0.8333, 0.3333, 0.4855], ["Si", 0.0, 0.6667, 0.4855], ["Si", 0.0, 0.1667, 0.4855], ["C", 0.1667, 0.6667, 0.4718], ["C", 0.3333, 0.0, 0.4718], ["C", 0.1667, 0.1667, 0.4718], ["C", 0.3333, 0.5, 0.4718], ["C", 0.5, 0.8333, 0.4718], ["C", 0.5, 0.3333, 0.4718], ["C", 0.6667, 0.6667, 0.4718], ["C", 0.8333, 0.0, 0.4718], ["C", 0.6667, 0.1667, 0.4718], ["C", 0.8333, 0.5, 0.4718], ["C", 0.0, 0.8333, 0.4718], ["C", 0.0, 0.3333, 0.4718], ["Si", 0.1667, 0.6667, 0.4308], ["Si", 0.3333, 0.0, 0.4308], ["Si", 0.1667, 0.1667, 0.4308], ["Si", 0.3333, 0.5, 0.4308], ["Si", 0.5, 0.8333, 0.4308], ["Si", 0.5, 0.3333, 0.4308], ["Si", 0.6667, 0.6667, 0.4308], ["Si", 0.8333, 0.0, 0.4308], ["Si", 0.6667, 0.1667, 0.4308], ["Si", 0.8333, 0.5, 0.4308], ["Si", 0.0, 0.8333, 0.4308], ["Si", 0.0, 0.3333, 0.4308], ["C", 1.0, 0.5, 0.4173], ["C", 0.1667, 0.8333, 0.4173], ["C", 0.0, 0.0, 0.4173], ["C", 0.1667, 0.3333, 0.4173], ["C", 0.3333, 0.6667, 0.4173], ["C", 0.3333, 0.1667, 0.4173], ["C", 0.5, 0.5, 0.4173], ["C", 0.6667, 0.8333, 0.4173], ["C", 0.5, 1.0, 0.4173], ["C", 0.6667, 0.3333, 0.4173], ["C", 0.8333, 0.6667, 0.4173], ["C", 0.8333, 0.1667, 0.4173], ["Si", 1.0, 0.5, 0.3762], ["Si", 0.1667, 0.8333, 0.3762], ["Si", 0.0, 0.0, 0.3762], ["Si", 0.1667, 0.3333, 0.3762], ["Si", 0.3333, 0.6667, 0.3762], ["Si", 0.3333, 0.1667, 0.3762], ["Si", 0.5, 0.5, 0.3762], ["Si", 0.6667, 0.8333, 0.3762], ["Si", 0.5, 1.0, 0.3762], ["Si", 0.6667, 0.3333, 0.3762], ["Si", 0.8333, 0.6667, 0.3762], ["Si", 0.8333, 0.1667, 0.3762], ["C", 0.1667, 0.6667, 0.3625], ["C", 0.3333, 0.0, 0.3625], ["C", 0.1667, 0.1667, 0.3625], ["C", 0.3333, 0.5, 0.3625], ["C", 0.5, 0.8333, 0.3625], ["C", 0.5, 0.3333, 0.3625], ["C", 0.6667, 0.6667, 0.3625], ["C", 0.8333, 0.0, 0.3625], ["C", 0.6667, 0.1667, 0.3625], ["C", 0.8333, 0.5, 0.3625], ["C", 0.0, 0.8333, 0.3625], ["C", 0.0, 0.3333, 0.3625], ["H", 0.1667, 0.6667, 0.3393], ["H", 0.3333, 0.0, 0.3393], ["H", 0.1667, 0.1667, 0.3393], ["H", 0.3333, 0.5, 0.3393], ["H", 0.5, 0.8333, 0.3393], ["H", 0.5, 0.3333, 0.3393], ["H", 0.6667, 0.6667, 0.3393], ["H", 0.8333, 0.0, 0.3393], ["H", 0.6667, 0.1667, 0.3393], ["H", 0.8333, 0.5, 0.3393], ["H", 0.0, 0.8333, 0.3393], ["H", 0.0, 0.3333, 0.3393], ["Si", 0.0034, 0.5046, 0.0], ["Si", 0.1677, 0.8348, 0.0024], ["Si", 0.0002, 0.0029, 0.9991], ["Si", 0.1643, 0.3311, 0.999], ["Si", 0.335, 0.6667, 0.0008], ["Si", 0.3396, 0.1656, 0.9994], ["Si", 0.5, 0.5009, 0.0001], ["Si", 0.6653, 0.8316, 0.0], ["Si", 0.497, 0.9955, 0.0014], ["Si", 0.6716, 0.3378, 0.9999], ["Si", 0.8377, 0.6682, 0.9995], ["Si", 0.8326, 0.1668, 0.0002], ["C", 0.1697, 0.6678, 0.0143], ["C", 0.3336, 1.0, 0.0148], ["C", 0.1705, 0.167, 0.0123], ["C", 0.3308, 0.497, 0.0134], ["C", 0.5011, 0.8326, 0.0145], ["C", 0.5025, 0.3353, 0.0128], ["C", 0.6698, 0.6666, 0.0131], ["C", 0.8323, 0.9993, 0.0132], ["C", 0.666, 0.1667, 0.0128], ["C", 0.8366, 0.5025, 0.0139], ["C", 0.9999, 0.8368, 0.0136], ["C", 0.0001, 0.3354, 0.0131], ["Si", 0.1675, 0.6665, 0.055], ["Si", 0.333, 1.0, 0.0552], ["Si", 0.1677, 0.1666, 0.054], ["Si", 0.3321, 0.4987, 0.0545], ["Si", 0.5002, 0.8332, 0.055], ["Si", 0.5003, 0.3339, 0.0543], ["Si", 0.6678, 0.6666, 0.0544], ["Si", 0.8327, 0.9992, 0.0544], ["Si", 0.6668, 0.1667, 0.0544], ["Si", 0.8338, 0.5005, 0.0547], ["Si", 0.9993, 0.8343, 0.0546], ["Si", 0.0002, 0.3342, 0.0544], ["C", 0.1667, 0.5, 0.0682], ["C", 0.3333, 0.8333, 0.0682], ["C", 0.1667, 1.0, 0.0682], ["C", 0.3333, 0.3333, 0.0682], ["C", 0.5, 0.6667, 0.0682], ["C", 0.5, 0.1667, 0.0682], ["C", 0.6667, 0.5, 0.0682], ["C", 0.8333, 0.8333, 0.0682], ["C", 0.6667, 1.0, 0.0682], ["C", 0.8333, 0.3333, 0.0682], ["C", 0.0, 0.6667, 0.0682], ["C", 0.0, 0.1667, 0.0682], ["Si", 0.1667, 0.5, 0.1093], ["Si", 0.3333, 0.8333, 0.1093], ["Si", 0.1667, 1.0, 0.1093], ["Si", 0.3333, 0.3333, 0.1093], ["Si", 0.5, 0.6667, 0.1093], ["Si", 0.5, 0.1667, 0.1093], ["Si", 0.6667, 0.5, 0.1093], ["Si", 0.8333, 0.8333, 0.1093], ["Si", 0.6667, 1.0, 0.1093], ["Si", 0.8333, 0.3333, 0.1093], ["Si", 0.0, 0.6667, 0.1093], ["Si", 0.0, 0.1667, 0.1093], ["C", 0.1667, 0.6667, 0.123], ["C", 0.3333, 0.0, 0.123], ["C", 0.1667, 0.1667, 0.123], ["C", 0.3333, 0.5, 0.123], ["C", 0.5, 0.8333, 0.123], ["C", 0.5, 0.3333, 0.123], ["C", 0.6667, 0.6667, 0.123], ["C", 0.8333, 0.0, 0.123], ["C", 0.6667, 0.1667, 0.123], ["C", 0.8333, 0.5, 0.123], ["C", 0.0, 0.8333, 0.123], ["C", 0.0, 0.3333, 0.123], ["Si", 0.1667, 0.6667, 0.164], ["Si", 0.3333, 0.0, 0.164], ["Si", 0.1667, 0.1667, 0.164], ["Si", 0.3333, 0.5, 0.164], ["Si", 0.5, 0.8333, 0.164], ["Si", 0.5, 0.3333, 0.164], ["Si", 0.6667, 0.6667, 0.164], ["Si", 0.8333, 0.0, 0.164], ["Si", 0.6667, 0.1667, 0.164], ["Si", 0.8333, 0.5, 0.164], ["Si", 0.0, 0.8333, 0.164], ["Si", 0.0, 0.3333, 0.164], ["C", 1.0, 0.5, 0.1775], ["C", 0.1667, 0.8333, 0.1775], ["C", 0.0, 0.0, 0.1775], ["C", 0.1667, 0.3333, 0.1775], ["C", 0.3333, 0.6667, 0.1775], ["C", 0.3333, 0.1667, 0.1775], ["C", 0.5, 0.5, 0.1775], ["C", 0.6667, 0.8333, 0.1775], ["C", 0.5, 1.0, 0.1775], ["C", 0.6667, 0.3333, 0.1775], ["C", 0.8333, 0.6667, 0.1775], ["C", 0.8333, 0.1667, 0.1775], ["Si", 1.0, 0.5, 0.2186], ["Si", 0.1667, 0.8333, 0.2186], ["Si", 0.0, 0.0, 0.2186], ["Si", 0.1667, 0.3333, 0.2186], ["Si", 0.3333, 0.6667, 0.2186], ["Si", 0.3333, 0.1667, 0.2186], ["Si", 0.5, 0.5, 0.2186], ["Si", 0.6667, 0.8333, 0.2186], ["Si", 0.5, 1.0, 0.2186], ["Si", 0.6667, 0.3333, 0.2186], ["Si", 0.8333, 0.6667, 0.2186], ["Si", 0.8333, 0.1667, 0.2186], ["C", 0.1667, 0.6667, 0.2323], ["C", 0.3333, 0.0, 0.2323], ["C", 0.1667, 0.1667, 0.2323], ["C", 0.3333, 0.5, 0.2323], ["C", 0.5, 0.8333, 0.2323], ["C", 0.5, 0.3333, 0.2323], ["C", 0.6667, 0.6667, 0.2323], ["C", 0.8333, 0.0, 0.2323], ["C", 0.6667, 0.1667, 0.2323], ["C", 0.8333, 0.5, 0.2323], ["C", 0.0, 0.8333, 0.2323], ["C", 0.0, 0.3333, 0.2323], ["H", 0.1667, 0.6667, 0.2555], ["H", 0.3333, 0.0, 0.2555], ["H", 0.1667, 0.1667, 0.2555], ["H", 0.3333, 0.5, 0.2555], ["H", 0.5, 0.8333, 0.2555], ["H", 0.5, 0.3333, 0.2555], ["H", 0.6667, 0.6667, 0.2555], ["H", 0.8333, 0.0, 0.2555], ["H", 0.6667, 0.1667, 0.2555], ["H", 0.8333, 0.5, 0.2555], ["H", 0.0, 0.8333, 0.2555], ["H", 0.0, 0.3333, 0.2555], ["O", 0.8358, 0.6869, 0.7335], ["Si", 0.8011, 0.6687, 0.6646], ["O", 0.4743, 0.9805, 0.9664], ["O", 0.0591, 0.7115, 0.9166], ["O", 0.1002, 0.1594, 0.7274], ["O", 0.2122, 0.4912, 0.9007], ["O", 0.1523, 0.5426, 0.8368], ["O", 0.0021, 0.4965, 0.6286], ["O", 0.9684, 0.2223, 0.6817], ["O", 0.2959, 0.9677, 0.9235], ["O", 0.535, 0.9135, 0.7356], ["O", 0.4901, 0.6601, 0.9172], ["O", 0.3808, 0.824, 0.8283], ["Si", 0.2293, 0.0981, 0.865], ["O", 0.6688, 0.6494, 0.782], ["Si", 0.9771, 0.1547, 0.8808], ["O", 0.8363, 0.8993, 0.7617], ["O", 0.6806, 0.8415, 0.6305], ["Si", 0.2082, 0.128, 0.7469], ["O", 0.0853, 0.6856, 0.7153], ["O", 0.1349, 0.307, 0.9633], ["Tm", 0.0212, 0.5015, 0.8897], ["O", 0.1501, 0.928, 0.8748], ["O", 0.6876, 0.3303, 0.6317], ["Si", 0.2346, 0.5087, 0.6507], ["Si", 0.7038, 0.9678, 0.8445], ["Si", 0.4767, 0.4683, 0.6638], ["O", 0.6127, 0.3588, 0.863], ["O", 0.8255, 0.6537, 0.6306], ["O", 0.5895, 0.4044, 0.9171], ["O", 0.8816, 0.8314, 0.6755], ["Si", 0.7498, 0.4667, 0.8436], ["Si", 0.4132, 0.8154, 0.8615], ["O", 0.7149, 0.0902, 0.8222], ["Si", 0.9697, 0.1788, 0.7148], ["O", 0.6968, 0.1872, 0.7162], ["O", 0.8108, 0.0205, 0.7144], ["Tm", 0.8314, 0.9901, 0.6595], ["O", 0.8451, 0.4549, 0.7351], ["Si", 0.165, 0.0108, 0.6426], ["O", 0.3651, 0.156, 0.9643], ["Si", 0.1977, 0.2018, 0.8066], ["O", 0.8456, 0.0184, 0.8648], ["Si", 0.1982, 0.8548, 0.9], ["O", 0.0263, 0.0916, 0.8003], ["O", 0.3334, 0.1404, 0.7257], ["O", 0.3536, 0.6653, 0.9653], ["Si", 0.3764, 0.556, 0.8923], ["O", 0.9031, 0.5371, 0.8584], ["Si", 0.8083, 0.2929, 0.7414], ["O", 0.7358, 0.359, 0.817], ["Si", 0.9881, 0.1659, 0.9503], ["O", 0.6334, 0.5879, 0.675], ["O", 0.9939, 0.0244, 0.9633], ["Si", 0.9089, 0.605, 0.717], ["O", 0.8685, 0.6745, 0.9634], ["O", 0.4212, 0.6637, 0.8635], ["O", 0.708, 0.5896, 0.8342], ["O", 0.9188, 0.8166, 0.8071], ["Si", 0.4262, 0.0688, 0.9447], ["O", 0.7322, 0.2219, 0.7717], ["O", 0.9659, 0.1632, 0.9155], ["O", 0.0196, 0.0134, 0.63], ["Si", 0.3531, 0.1525, 0.6905], ["Si", 0.4567, 0.9563, 0.6651], ["O", 0.5783, 0.94, 0.8682], ["Si", 0.2131, 0.6756, 0.6974], ["O", 0.2864, 0.7868, 0.8846], ["O", 0.4968, 0.522, 0.9648], ["O", 0.8357, 0.1655, 0.6306], ["O", 0.319, 0.6498, 0.6298], ["Si", 0.0713, 0.3743, 0.8319], ["O", 0.568, 0.1612, 0.925], ["O", 0.8481, 0.1662, 0.9646], ["Tm", 0.3583, 0.6296, 0.8151], ["O", 0.3732, 0.1816, 0.8842], ["Si", 0.4959, 0.6647, 0.9518], ["O", 0.8379, 0.3911, 0.9158], ["O", 0.3082, 0.1479, 0.6286], ["O", 0.956, 0.2864, 0.738], ["O", 0.6404, 0.8081, 0.9645], ["Tm", 0.8617, 0.3494, 0.657], ["Si", 0.5016, 0.3502, 0.887], ["O", 0.4067, 0.6858, 0.7729], ["O", 0.4845, 0.4693, 0.6291], ["O", 0.3542, 0.5081, 0.6723], ["Si", 0.7305, 0.7315, 0.7506], ["O", 0.1672, 0.3618, 0.6308], ["Si", 0.6561, 0.0183, 0.7131], ["O", 0.258, 0.1305, 0.8301], ["O", 0.9533, 0.3148, 0.8066], ["O", 0.4583, 0.0929, 0.6805], ["O", 0.1359, 0.5343, 0.6758], ["O", 0.1236, 0.1577, 0.8736], ["Si", 0.9744, 0.9417, 0.7824], ["O", 0.1913, 0.0452, 0.6769], ["O", 0.32, 0.6589, 0.7197], ["O", 0.0151, 0.5372, 0.9643], ["Si", 0.4591, 0.7368, 0.7409], ["O", 0.6878, 0.353, 0.9651], ["O", 0.1116, 0.9689, 0.7624], ["Si", 0.6835, 0.333, 0.9301], ["O", 0.1582, 0.8639, 0.6305], ["O", 0.4286, 0.3177, 0.6806], ["Si", 0.7448, 0.7211, 0.8131], ["O", 0.4231, 0.4425, 0.8806], ["O", 0.8577, 0.5668, 0.6829], ["Si", 0.0176, 0.6821, 0.9519], ["O", 0.2061, 0.3481, 0.8205], ["O", 0.1524, 0.8216, 0.9671], ["O", 0.6778, 0.8213, 0.8263], ["O", 0.5923, 0.7071, 0.732], ["O", 0.314, 0.8164, 0.6776], ["O", 0.278, 0.2374, 0.7752], ["Si", 0.7788, 0.2439, 0.8054], ["O", 0.9912, 0.2976, 0.8634], ["O", 0.4786, 0.9775, 0.631], ["O", 0.6063, 0.9668, 0.6793]]}, "definitions": "The barrier for holes is the channel's valence edge less the insulator's, and that for electrons is the insulator's conduction edge less the channel's. By our own rule, the glass's valence edge passes over one filled level for every 20 anions, which in oxides usually puts it 0.2 to 0.7 eV under the highest, and with nitrogen can put it further. Its conduction edge passes over up to as many empty levels that are spread over fewer than ten atoms.", "run_times": ["r²SCAN and HSE06 on the channel's crystal in our DFT code (8 atoms): 8 s on 16 vCPUs (Intel Xeon).", "melt, quench and vibrations of the glass with PET-MAD, 6 runs (115 atoms): 1,721 to 2,718 s each on 4 vCPUs (AMD EPYC).", "r²SCAN relaxation of the glass in our DFT code, 6 runs (115 atoms): 211 to 540 s each on 16 vCPUs (Intel Xeon).", "levels of the glass in our DFT code, once with HSE06 and twice with dielectric-dependent PBE0, 6 runs (115 atoms): 293 to 575 s each on 16 vCPUs (Intel Xeon).", "melt and quench of the insulator on the channel with PET-MAD, 10 runs (286 atoms): 1,356 to 2,663 s each on 16 vCPUs (AMD EPYC).", "r²SCAN relaxation of the stack in our DFT code, 10 runs (382 atoms): 235 to 576 s each on 16 vCPUs (Intel Xeon)."]}